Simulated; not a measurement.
{"formula": "TiBr2", "space_group": "P-3m1", "property": "relaxed structure and ground state", "method": {"name": "r²SCAN", "program": "dft", "in_general": "The crystal is relaxed with density functional theory in a plane-wave PAW code, using r²SCAN, a meta-GGA functional, with spin. DFT starts from a learned potential's guess (PET-MAD or PET-OMat) where that lies near the starting structure, and from the starting structure too where the guess goes far. A few collinear magnetic orders are tried wherever a moment survives, and the relaxation keeps the starting symmetry unless such an order lowers it. All this is at 0 K, for perfectly ordered crystals, without zero-point energy, spin–orbit coupling, a Hubbard U or long-range dispersion forces."}, "caution": "Some of these results are doubtful; see the notes after them.", "structure": {"cell": {"a": 3.83, "c": 6.534}, "sites": [["Ti", "1a", 0, 0, 0], ["Br", "2d", "1/3", "2/3", 0.2344]], "relaxed_in": "r²SCAN", "starting_structure": "a calculated one from the Materials Project", "before_relaxation": {"space_group": "P-3m1", "cell": {"a": 3.881, "c": 6.424}, "sites": [["Ti", "1a", 0, 0, 0], ["Br", "2d", "1/3", "2/3", 0.2349]]}}, "values": {"volume_Å3_per_atom": 27.67, "density_g_per_cm3": 4.15, "formation_energy_eV_per_atom": -1.376, "cohesive_energy_eV_per_atom": 3.82, "band_gap_eV": 0.84, "least_direct_gap_eV": 1.02, "magnetic_order": "antiferromagnetic", "net_spin_moment_μB_per_formula_unit": 0.0, "largest_atomic_spin_moment_μB": 1.53}, "measured": ["Measured at an unlisted temperature: a = 3.629 Å and c = 6.492 Å (Ehrlich et al., Zeitschrift für anorganische und allgemeine Chemie 312, 80, 1961; COD 1535971). The relaxed volume is 12.1% larger. Only the cell is compared, since that entry's coordinates are uncertain."], "notes_on_the_results": {"notes": ["Relaxed TiBr₂: space group P-3m1, 3 atoms in the primitive cell, 27.67 Å³ per atom, 4.15 g/cm³", "Neighbours: Ti has 6 Br at 2.69 Å [TiBr₆ octahedron]. Br has 3 Ti at 2.69 Å. The shortest Ti–Ti distance is 3.83 Å.", "The strongest bonds, judged by their lengths, form layers, and the shortest contact between those is Br–Br at 4.12 Å.", "DFT ends in this structure both from the starting structure and from a learned potential's guess.", "Formation energy: −1.376 eV per atom, from ω-Ti (space group P6/mmm, lower in r²SCAN than its usual form) and solid Br₂ (space group Cmce).", "Magnetism: undecided, since the states that were compared may fill their orbitals differently. The results here are for the one that ends lowest, which is antiferromagnetic, with no net moment. Spins are opposed in 2/3 of the Ti–Ti pairs at 3.83 Å. The spins form alternating (011) layers, 3.0 Å apart. The moments within atomic spheres, whose radii are about 0.4 of each atom's shortest bond and so grow with it, are Ti ±1.53 μB.", "This is the lowest state found from seven collinear starts. On the structure relaxed from parallel spins, rougher runs with fewer k-points give the states these energies in meV per Ti, by the share of Ti–Ti pairs that are opposed: this order (2/3 at 3.88 Å, all at 6.47 Å and 2/3 at 6.72 Å), −32; 2/3 at 3.88 Å, none at 6.47 Å and 2/3 at 6.72 Å, −32; 2/3 at 3.88 Å, all at 6.47 Å and 1/3 at 6.72 Å, −29; 2/3 at 3.88 Å, none at 6.47 Å and 1/3 at 6.72 Å, −29; parallel, 0. With each relaxed and with the full k-points, this state lies 38 meV per Ti below parallel spins. The list leaves out further states, from +0.2 up.", "This order drops a symmetry axis through the Ti ions, whose partly filled d level can then take a filling of its orbitals that parallel spins may have missed. So its difference from parallel spins may not be a coupling of the spins and isn't counted as one, and the order is in doubt.", "This order strains the crystal by up to 0.3%, which is averaged out in the structure above.", "Band gap (r²SCAN): 0.84 eV, indirect. The least direct gap is 1.02 eV. That is in the zone of the magnetic cell, which is twice as large as the crystal's primitive cell and folds its bands."], "on_the_method": {"caveats": ["This order drops a symmetry axis through the Ti ions, whose partly filled d level can then take a filling of its orbitals that parallel spins may have missed. So its difference from parallel spins may not be a coupling of the spins and isn't counted as one, and the order is in doubt."]}}, "run_times": {"this_calculation": ["r²SCAN single point, 13 runs: from 3 s (3 atoms, 196 k-points, light settings) to 14 s (12 atoms, 48 k-points, spin-polarised, light settings) on 4 vCPUs, summing to 75 s.", "r²SCAN relaxation, 4 runs (3 atoms, spin-polarised): from 4 s (144 k-points, 2 steps) to 13 s (576 k-points, 9 steps) on 4 vCPUs (AMD EPYC), summing to 27 s.", "r²SCAN relaxation, 2 runs (6 atoms, spin-polarised): 6 s (240 k-points, 2 steps) and 8 s (135 k-points, 6 steps) on 16 vCPUs.", "r²SCAN single point with band energies, 2 runs (6 atoms, 240 k-points, spin-polarised): 6 s (bands at 35 k-points) and 7 s (bands at 205 k-points) on 16 vCPUs.", "Together these used 14 vCPU-minutes."]}}